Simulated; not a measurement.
{"series": "on several surfaces: BBr₃ binds at X–H and loses Br as HBr", "what_changes": "the surface", "about": "These values are gathered from the members' own records, and the series may have further members that aren't given here. A pair of members is compared in the methods that have both. The methods disagree on it if two put it in opposite orders, each by more than any stated margin, and it's otherwise too close to tell if one is within that margin. Signs are counted likewise. A percentage is null where the mean size is within the margin. Agreement between methods doesn't show that they're right.", "quantities": [{"quantity": "the barrier from the lowest earlier minimum on the surface to the saddle, in eV", "methods_and_checks": [{"for": ["Si(100)-(2×1), with one H on each dimer atom"], "about": "Plane-wave PAW DFT on slabs in VASP 6.6.1, with no zero-point terms. A learned potential proposed the structures, r²SCAN+rVV10 converged them, and any other method is a single point on those. This sort of step hasn't been checked against measurements. Where 17 of our saddles' energies from the gas were set against experiments, mostly for small molecules on silicon and metals, r²SCAN+rVV10 was off by 0.38 eV on average (70% of their mean size), and too low in 16. On the same structures the error was 0.30 eV (55%) in rev-vdW-DF2, 0.28 eV (51%) in RPBE. These checks, and any counts of repeated searches, are from calculations in our DFT code, another code. On our DFT code's structures for 81 cases, VASP's barriers and energies differed from that code's by a mean 0.016 eV in r²SCAN+rVV10 (1.4% of their mean size), by 0.009 eV or less in HSE06-D3(BJ) and RPBE (under 1%), and by 0.031 eV in rev-vdW-DF2 (3%). In the 38 quickest of 64 cases that were repeated whole, r²SCAN+rVV10's values differed by a median 0.013 eV (1%). But three of those searches ended with another path or site, and had values up to fourfold, or 1.5 eV, apart. RPBE has no dispersion term, so can put a state that dispersion binds, as it does a large adsorbed molecule, far too high. The methods' agreement is therefore also counted without it. A value “on a cluster” is a hybrid's on the slab, corrected to the named method on a cluster that is cut from it, and so isn't independent of that hybrid's."}, {"for": ["hydroxylated monoclinic HfO₂(-111), with 2.3 terminal OH and 2.3 bridging OH per nm²", "hydroxylated α-Al₂O₃(0001), with 15.3 bridging OH per nm²"], "about": "Plane-wave PAW DFT on slabs in VASP 6.6.1, with no zero-point terms. A learned potential proposed the structures, r²SCAN+rVV10 converged them, and any other method is a single point on those. This sort of step missed our check against measurements. Against 4 measured apparent activation energies, of silanes with silica's OH and of water with Al–CH₃, with zero-point terms added, r²SCAN+rVV10 was off by 0.27 eV on average (31% of their mean size), and too low in 2. On the same structures the error was 0.26 eV (30%) in HSE06-D3(BJ), 0.28 eV (33%) in rev-vdW-DF2, 0.48 eV (56%) in RPBE. Of 5 differences over 0.3 eV between those cases, r²SCAN+rVV10 had the right sign in 3, and was off by 0.45 eV (55%) on average. One reference was measured in supercritical CO₂, and one is our slope through two measured rates. No barrier of a metal precursor, or on a nitride, was checked. As a rough test of energies, one molecule's ligand exchanges in r²SCAN+rVV10 released this share of a whole cycle's measured heat, which includes the film's condensation: 72% for Al₂O₃. These checks, and any counts of repeated searches, are from calculations in our DFT code, another code. On our DFT code's structures for 81 cases, VASP's barriers and energies differed from that code's by a mean 0.016 eV in r²SCAN+rVV10 (1.4% of their mean size), by 0.009 eV or less in HSE06-D3(BJ) and RPBE (under 1%), and by 0.031 eV in rev-vdW-DF2 (3%). In the 38 quickest of 64 cases that were repeated whole, r²SCAN+rVV10's values differed by a median 0.013 eV (1%). But three of those searches ended with another path or site, and had values up to fourfold, or 1.5 eV, apart. RPBE has no dispersion term, so can put a state that dispersion binds, as it does a large adsorbed molecule, far too high. The methods' agreement is therefore also counted without it."}, {"for": ["β-Si₃N₄(0001) with 6.0 NH₂ and 6.0 NH per nm²"], "about": "Plane-wave PAW DFT on slabs in VASP 6.6.1, with no zero-point terms. A learned potential proposed the structures, r²SCAN+rVV10 converged them, and any other method is a single point on those. This sort of step missed our check against measurements. Against 4 measured apparent activation energies, of silanes with silica's OH and of water with Al–CH₃, with zero-point terms added, r²SCAN+rVV10 was off by 0.27 eV on average (31% of their mean size), and too low in 2. On the same structures the error was 0.26 eV (30%) in HSE06-D3(BJ), 0.28 eV (33%) in rev-vdW-DF2, 0.48 eV (56%) in RPBE. Of 5 differences over 0.3 eV between those cases, r²SCAN+rVV10 had the right sign in 3, and was off by 0.45 eV (55%) on average. One reference was measured in supercritical CO₂, and one is our slope through two measured rates. No barrier of a metal precursor, or on a nitride, was checked. As a rough test of energies, one molecule's ligand exchanges in r²SCAN+rVV10 released this share of a whole cycle's measured heat, which includes the film's condensation: 72% for Al₂O₃. These checks, and any counts of repeated searches, are from calculations in our DFT code, another code. On our DFT code's structures for 81 cases, VASP's barriers and energies differed from that code's by a mean 0.016 eV in r²SCAN+rVV10 (1.4% of their mean size), by 0.009 eV or less in HSE06-D3(BJ) and RPBE (under 1%), and by 0.031 eV in rev-vdW-DF2 (3%). In the 38 quickest of 64 cases that were repeated whole, r²SCAN+rVV10's values differed by a median 0.013 eV (1%). But three of those searches ended with another path or site, and had values up to fourfold, or 1.5 eV, apart. RPBE has no dispersion term, so can put a state that dispersion binds, as it does a large adsorbed molecule, far too high. The methods' agreement is therefore also counted without it. A value “on a cluster” is a hybrid's on the slab, corrected to the named method on a cluster that is cut from it, and so isn't independent of that hybrid's."}], "members": [{"member": "Si(100)-(2×1), with one H on each dimer atom", "r²SCAN+rVV10": 1.14, "CCSD(T) on a cluster": 1.4, "HSE06-D3(BJ)": 1.13, "rev-vdW-DF2": 1.03, "RPBE": 1.5, "ωB97M-V on a cluster": 1.45}, {"member": "hydroxylated monoclinic HfO₂(-111), with 2.3 terminal OH and 2.3 bridging OH per nm²", "note": "Only a part of the step has a saddle."}, {"member": "hydroxylated α-Al₂O₃(0001), with 15.3 bridging OH per nm²", "note": "Only a part of the step has a saddle."}, {"member": "β-Si₃N₄(0001) with 6.0 NH₂ and 6.0 NH per nm²", "note": "Its own record lists a doubt. Its saddle is very loose, or another motion's.", "r²SCAN+rVV10": 0.63, "HSE06-D3(BJ)": 0.68, "rev-vdW-DF2": 0.63, "RPBE": 0.49, "ωB97M-V on a cluster": 0.64}], "agreement": {"margin": 0.03, "all methods but CCSD(T) on a cluster and RPBE and ωB97M-V on a cluster": {"on_each_member's_sign": {"agree": 2, "disagree": 0}, "on_each_pair's_order": {"agree": 1, "disagree": 0}}, "all methods": {"on_each_member's_sign": {"agree": 2, "disagree": 0}, "on_each_pair's_order": {"agree": 1, "disagree": 0}}, "HSE06-D3(BJ) against r²SCAN+rVV10": {"on_each_member's_sign": {"agree": 2, "disagree": 0}, "on_each_pair's_order": {"agree": 1, "disagree": 0}, "mean_difference": 0.02, "mean_absolute_difference_as_percent_of_the_mean_size": 3.4, "mean_absolute_difference_in_changes_between_members_as_percent_of_their_mean_size": 11.8}, "rev-vdW-DF2 against r²SCAN+rVV10": {"on_each_member's_sign": {"agree": 2, "disagree": 0}, "on_each_pair's_order": {"agree": 1, "disagree": 0}, "mean_difference": -0.055, "mean_absolute_difference_as_percent_of_the_mean_size": 6.2, "mean_absolute_difference_in_changes_between_members_as_percent_of_their_mean_size": 21.6}, "RPBE against r²SCAN+rVV10": {"on_each_member's_sign": {"agree": 2, "disagree": 0}, "on_each_pair's_order": {"agree": 1, "disagree": 0}, "mean_difference": 0.11, "mean_absolute_difference_as_percent_of_the_mean_size": 28.2, "mean_absolute_difference_in_changes_between_members_as_percent_of_their_mean_size": 98.0}, "ωB97M-V on a cluster against r²SCAN+rVV10": {"on_each_member's_sign": {"agree": 2, "disagree": 0}, "on_each_pair's_order": {"agree": 1, "disagree": 0}, "mean_difference": 0.16, "mean_absolute_difference_as_percent_of_the_mean_size": 18.1, "mean_absolute_difference_in_changes_between_members_as_percent_of_their_mean_size": 58.8}}}, {"quantity": "the largest rise on the whole way from the reactants to the products, any desorption included, in eV", "methods_and_checks": [{"for": ["Si(100)-(2×1), with one H on each dimer atom"], "about": "Plane-wave PAW DFT on slabs in VASP 6.6.1, with no zero-point terms. A learned potential proposed the structures, r²SCAN+rVV10 converged them, and any other method is a single point on those. This sort of step hasn't been checked against measurements. Where 17 of our saddles' energies from the gas were set against experiments, mostly for small molecules on silicon and metals, r²SCAN+rVV10 was off by 0.38 eV on average (70% of their mean size), and too low in 16. On the same structures the error was 0.30 eV (55%) in rev-vdW-DF2, 0.28 eV (51%) in RPBE. These checks, and any counts of repeated searches, are from calculations in our DFT code, another code. On our DFT code's structures for 81 cases, VASP's barriers and energies differed from that code's by a mean 0.016 eV in r²SCAN+rVV10 (1.4% of their mean size), by 0.009 eV or less in HSE06-D3(BJ) and RPBE (under 1%), and by 0.031 eV in rev-vdW-DF2 (3%). In the 38 quickest of 64 cases that were repeated whole, r²SCAN+rVV10's values differed by a median 0.013 eV (1%). But three of those searches ended with another path or site, and had values up to fourfold, or 1.5 eV, apart. RPBE has no dispersion term, so can put a state that dispersion binds, as it does a large adsorbed molecule, far too high. The methods' agreement is therefore also counted without it. A value “on a cluster” is a hybrid's on the slab, corrected to the named method on a cluster that is cut from it, and so isn't independent of that hybrid's."}, {"for": ["hydroxylated monoclinic HfO₂(-111), with 2.3 terminal OH and 2.3 bridging OH per nm²", "hydroxylated α-Al₂O₃(0001), with 15.3 bridging OH per nm²"], "about": "Plane-wave PAW DFT on slabs in VASP 6.6.1, with no zero-point terms. A learned potential proposed the structures, r²SCAN+rVV10 converged them, and any other method is a single point on those. This sort of step missed our check against measurements. Against 4 measured apparent activation energies, of silanes with silica's OH and of water with Al–CH₃, with zero-point terms added, r²SCAN+rVV10 was off by 0.27 eV on average (31% of their mean size), and too low in 2. On the same structures the error was 0.26 eV (30%) in HSE06-D3(BJ), 0.28 eV (33%) in rev-vdW-DF2, 0.48 eV (56%) in RPBE. Of 5 differences over 0.3 eV between those cases, r²SCAN+rVV10 had the right sign in 3, and was off by 0.45 eV (55%) on average. One reference was measured in supercritical CO₂, and one is our slope through two measured rates. No barrier of a metal precursor, or on a nitride, was checked. As a rough test of energies, one molecule's ligand exchanges in r²SCAN+rVV10 released this share of a whole cycle's measured heat, which includes the film's condensation: 72% for Al₂O₃. These checks, and any counts of repeated searches, are from calculations in our DFT code, another code. On our DFT code's structures for 81 cases, VASP's barriers and energies differed from that code's by a mean 0.016 eV in r²SCAN+rVV10 (1.4% of their mean size), by 0.009 eV or less in HSE06-D3(BJ) and RPBE (under 1%), and by 0.031 eV in rev-vdW-DF2 (3%). In the 38 quickest of 64 cases that were repeated whole, r²SCAN+rVV10's values differed by a median 0.013 eV (1%). But three of those searches ended with another path or site, and had values up to fourfold, or 1.5 eV, apart. RPBE has no dispersion term, so can put a state that dispersion binds, as it does a large adsorbed molecule, far too high. The methods' agreement is therefore also counted without it."}, {"for": ["β-Si₃N₄(0001) with 6.0 NH₂ and 6.0 NH per nm²"], "about": "Plane-wave PAW DFT on slabs in VASP 6.6.1, with no zero-point terms. A learned potential proposed the structures, r²SCAN+rVV10 converged them, and any other method is a single point on those. This sort of step missed our check against measurements. Against 4 measured apparent activation energies, of silanes with silica's OH and of water with Al–CH₃, with zero-point terms added, r²SCAN+rVV10 was off by 0.27 eV on average (31% of their mean size), and too low in 2. On the same structures the error was 0.26 eV (30%) in HSE06-D3(BJ), 0.28 eV (33%) in rev-vdW-DF2, 0.48 eV (56%) in RPBE. Of 5 differences over 0.3 eV between those cases, r²SCAN+rVV10 had the right sign in 3, and was off by 0.45 eV (55%) on average. One reference was measured in supercritical CO₂, and one is our slope through two measured rates. No barrier of a metal precursor, or on a nitride, was checked. As a rough test of energies, one molecule's ligand exchanges in r²SCAN+rVV10 released this share of a whole cycle's measured heat, which includes the film's condensation: 72% for Al₂O₃. These checks, and any counts of repeated searches, are from calculations in our DFT code, another code. On our DFT code's structures for 81 cases, VASP's barriers and energies differed from that code's by a mean 0.016 eV in r²SCAN+rVV10 (1.4% of their mean size), by 0.009 eV or less in HSE06-D3(BJ) and RPBE (under 1%), and by 0.031 eV in rev-vdW-DF2 (3%). In the 38 quickest of 64 cases that were repeated whole, r²SCAN+rVV10's values differed by a median 0.013 eV (1%). But three of those searches ended with another path or site, and had values up to fourfold, or 1.5 eV, apart. RPBE has no dispersion term, so can put a state that dispersion binds, as it does a large adsorbed molecule, far too high. The methods' agreement is therefore also counted without it. A value “on a cluster” is a hybrid's on the slab, corrected to the named method on a cluster that is cut from it, and so isn't independent of that hybrid's."}], "members": [{"member": "Si(100)-(2×1), with one H on each dimer atom", "r²SCAN+rVV10": 1.14, "CCSD(T) on a cluster": 1.4, "HSE06-D3(BJ)": 1.13, "rev-vdW-DF2": 1.03, "RPBE": 1.72, "ωB97M-V on a cluster": 1.45}, {"member": "hydroxylated monoclinic HfO₂(-111), with 2.3 terminal OH and 2.3 bridging OH per nm²", "note": "Its own record lists a doubt. Its path starts with one bond already parted, for which no saddle was located. Its largest rise ends at a product far above its lowest.", "r²SCAN+rVV10": 1.69, "HSE06-D3(BJ)": 1.79, "rev-vdW-DF2": 1.53, "RPBE": 0.65}, {"member": "hydroxylated α-Al₂O₃(0001), with 15.3 bridging OH per nm²", "r²SCAN+rVV10": 0.82, "HSE06-D3(BJ)": 0.88, "rev-vdW-DF2": 0.78, "RPBE": 0.51}, {"member": "β-Si₃N₄(0001) with 6.0 NH₂ and 6.0 NH per nm²", "note": "Its own record lists a doubt.", "r²SCAN+rVV10": 0.84, "HSE06-D3(BJ)": 0.94, "rev-vdW-DF2": 0.76, "RPBE": 0.49, "ωB97M-V on a cluster": 0.86}], "agreement": {"margin": 0.03, "all methods but CCSD(T) on a cluster and RPBE and ωB97M-V on a cluster": {"on_each_member's_sign": {"agree": 4, "disagree": 0}, "on_each_pair's_order": {"agree": 5, "disagree": 0, "too_close_to_tell": 1}}, "all methods": {"on_each_member's_sign": {"agree": 4, "disagree": 0}, "on_each_pair's_order": {"agree": 4, "disagree": 1, "too_close_to_tell": 1}}, "HSE06-D3(BJ) against r²SCAN+rVV10": {"on_each_member's_sign": {"agree": 4, "disagree": 0}, "on_each_pair's_order": {"agree": 5, "disagree": 0, "too_close_to_tell": 1}, "mean_difference": 0.0625, "mean_absolute_difference_as_percent_of_the_mean_size": 6.0, "mean_absolute_difference_in_changes_between_members_as_percent_of_their_mean_size": 12.7}, "rev-vdW-DF2 against r²SCAN+rVV10": {"on_each_member's_sign": {"agree": 4, "disagree": 0}, "on_each_pair's_order": {"agree": 5, "disagree": 0, "too_close_to_tell": 1}, "mean_difference": -0.0975, "mean_absolute_difference_as_percent_of_the_mean_size": 8.7, "mean_absolute_difference_in_changes_between_members_as_percent_of_their_mean_size": 13.4}, "RPBE against r²SCAN+rVV10": {"on_each_member's_sign": {"agree": 4, "disagree": 0}, "on_each_pair's_order": {"agree": 4, "disagree": 1, "too_close_to_tell": 1}, "mean_difference": -0.28, "mean_absolute_difference_as_percent_of_the_mean_size": 50.8, "mean_absolute_difference_in_changes_between_members_as_percent_of_their_mean_size": 168.4}, "ωB97M-V on a cluster against r²SCAN+rVV10": {"on_each_member's_sign": {"agree": 2, "disagree": 0}, "on_each_pair's_order": {"agree": 1, "disagree": 0}, "mean_difference": 0.165, "mean_absolute_difference_as_percent_of_the_mean_size": 16.7, "mean_absolute_difference_in_changes_between_members_as_percent_of_their_mean_size": 96.7}}}, {"quantity": "the saddle's energy from the gas, in eV", "methods_and_checks": [{"for": ["Si(100)-(2×1), with one H on each dimer atom"], "about": "Plane-wave PAW DFT on slabs in VASP 6.6.1, with no zero-point terms. A learned potential proposed the structures, r²SCAN+rVV10 converged them, and any other method is a single point on those. This sort of step hasn't been checked against measurements. Where 17 of our saddles' energies from the gas were set against experiments, mostly for small molecules on silicon and metals, r²SCAN+rVV10 was off by 0.38 eV on average (70% of their mean size), and too low in 16. On the same structures the error was 0.30 eV (55%) in rev-vdW-DF2, 0.28 eV (51%) in RPBE. These checks, and any counts of repeated searches, are from calculations in our DFT code, another code. On our DFT code's structures for 81 cases, VASP's barriers and energies differed from that code's by a mean 0.016 eV in r²SCAN+rVV10 (1.4% of their mean size), by 0.009 eV or less in HSE06-D3(BJ) and RPBE (under 1%), and by 0.031 eV in rev-vdW-DF2 (3%). In the 38 quickest of 64 cases that were repeated whole, r²SCAN+rVV10's values differed by a median 0.013 eV (1%). But three of those searches ended with another path or site, and had values up to fourfold, or 1.5 eV, apart. RPBE has no dispersion term, so can put a state that dispersion binds, as it does a large adsorbed molecule, far too high. The methods' agreement is therefore also counted without it. A value “on a cluster” is a hybrid's on the slab, corrected to the named method on a cluster that is cut from it, and so isn't independent of that hybrid's."}, {"for": ["hydroxylated monoclinic HfO₂(-111), with 2.3 terminal OH and 2.3 bridging OH per nm²", "hydroxylated α-Al₂O₃(0001), with 15.3 bridging OH per nm²"], "about": "Plane-wave PAW DFT on slabs in VASP 6.6.1, with no zero-point terms. A learned potential proposed the structures, r²SCAN+rVV10 converged them, and any other method is a single point on those. This sort of step missed our check against measurements. Against 4 measured apparent activation energies, of silanes with silica's OH and of water with Al–CH₃, with zero-point terms added, r²SCAN+rVV10 was off by 0.27 eV on average (31% of their mean size), and too low in 2. On the same structures the error was 0.26 eV (30%) in HSE06-D3(BJ), 0.28 eV (33%) in rev-vdW-DF2, 0.48 eV (56%) in RPBE. Of 5 differences over 0.3 eV between those cases, r²SCAN+rVV10 had the right sign in 3, and was off by 0.45 eV (55%) on average. One reference was measured in supercritical CO₂, and one is our slope through two measured rates. No barrier of a metal precursor, or on a nitride, was checked. As a rough test of energies, one molecule's ligand exchanges in r²SCAN+rVV10 released this share of a whole cycle's measured heat, which includes the film's condensation: 72% for Al₂O₃. These checks, and any counts of repeated searches, are from calculations in our DFT code, another code. On our DFT code's structures for 81 cases, VASP's barriers and energies differed from that code's by a mean 0.016 eV in r²SCAN+rVV10 (1.4% of their mean size), by 0.009 eV or less in HSE06-D3(BJ) and RPBE (under 1%), and by 0.031 eV in rev-vdW-DF2 (3%). In the 38 quickest of 64 cases that were repeated whole, r²SCAN+rVV10's values differed by a median 0.013 eV (1%). But three of those searches ended with another path or site, and had values up to fourfold, or 1.5 eV, apart. RPBE has no dispersion term, so can put a state that dispersion binds, as it does a large adsorbed molecule, far too high. The methods' agreement is therefore also counted without it."}, {"for": ["β-Si₃N₄(0001) with 6.0 NH₂ and 6.0 NH per nm²"], "about": "Plane-wave PAW DFT on slabs in VASP 6.6.1, with no zero-point terms. A learned potential proposed the structures, r²SCAN+rVV10 converged them, and any other method is a single point on those. This sort of step missed our check against measurements. Against 4 measured apparent activation energies, of silanes with silica's OH and of water with Al–CH₃, with zero-point terms added, r²SCAN+rVV10 was off by 0.27 eV on average (31% of their mean size), and too low in 2. On the same structures the error was 0.26 eV (30%) in HSE06-D3(BJ), 0.28 eV (33%) in rev-vdW-DF2, 0.48 eV (56%) in RPBE. Of 5 differences over 0.3 eV between those cases, r²SCAN+rVV10 had the right sign in 3, and was off by 0.45 eV (55%) on average. One reference was measured in supercritical CO₂, and one is our slope through two measured rates. No barrier of a metal precursor, or on a nitride, was checked. As a rough test of energies, one molecule's ligand exchanges in r²SCAN+rVV10 released this share of a whole cycle's measured heat, which includes the film's condensation: 72% for Al₂O₃. These checks, and any counts of repeated searches, are from calculations in our DFT code, another code. On our DFT code's structures for 81 cases, VASP's barriers and energies differed from that code's by a mean 0.016 eV in r²SCAN+rVV10 (1.4% of their mean size), by 0.009 eV or less in HSE06-D3(BJ) and RPBE (under 1%), and by 0.031 eV in rev-vdW-DF2 (3%). In the 38 quickest of 64 cases that were repeated whole, r²SCAN+rVV10's values differed by a median 0.013 eV (1%). But three of those searches ended with another path or site, and had values up to fourfold, or 1.5 eV, apart. RPBE has no dispersion term, so can put a state that dispersion binds, as it does a large adsorbed molecule, far too high. The methods' agreement is therefore also counted without it. A value “on a cluster” is a hybrid's on the slab, corrected to the named method on a cluster that is cut from it, and so isn't independent of that hybrid's."}], "members": [{"member": "Si(100)-(2×1), with one H on each dimer atom", "r²SCAN+rVV10": 0.81, "CCSD(T) on a cluster": 0.95, "HSE06-D3(BJ)": 0.64, "rev-vdW-DF2": 0.67, "RPBE": 1.72, "ωB97M-V on a cluster": 1.0}, {"member": "hydroxylated monoclinic HfO₂(-111), with 2.3 terminal OH and 2.3 bridging OH per nm²", "note": "Only a part of the step has a saddle."}, {"member": "hydroxylated α-Al₂O₃(0001), with 15.3 bridging OH per nm²", "note": "Only a part of the step has a saddle."}, {"member": "β-Si₃N₄(0001) with 6.0 NH₂ and 6.0 NH per nm²", "note": "Its own record lists a doubt. Its saddle is very loose, or another motion's.", "r²SCAN+rVV10": -1.16, "HSE06-D3(BJ)": -1.35, "rev-vdW-DF2": -1.06, "RPBE": -0.05, "ωB97M-V on a cluster": -1.3}], "agreement": {"margin": 0.03, "all methods but CCSD(T) on a cluster and RPBE and ωB97M-V on a cluster": {"on_each_member's_sign": {"agree": 2, "disagree": 0}, "on_each_pair's_order": {"agree": 1, "disagree": 0}}, "all methods": {"on_each_member's_sign": {"agree": 2, "disagree": 0}, "on_each_pair's_order": {"agree": 1, "disagree": 0}}, "HSE06-D3(BJ) against r²SCAN+rVV10": {"on_each_member's_sign": {"agree": 2, "disagree": 0}, "on_each_pair's_order": {"agree": 1, "disagree": 0}, "mean_difference": -0.18, "mean_absolute_difference_as_percent_of_the_mean_size": 18.3, "mean_absolute_difference_in_changes_between_members_as_percent_of_their_mean_size": 1.0}, "rev-vdW-DF2 against r²SCAN+rVV10": {"on_each_member's_sign": {"agree": 2, "disagree": 0}, "on_each_pair's_order": {"agree": 1, "disagree": 0}, "mean_difference": -0.02, "mean_absolute_difference_as_percent_of_the_mean_size": 12.2, "mean_absolute_difference_in_changes_between_members_as_percent_of_their_mean_size": 12.2}, "RPBE against r²SCAN+rVV10": {"on_each_member's_sign": {"agree": 2, "disagree": 0}, "on_each_pair's_order": {"agree": 1, "disagree": 0}, "mean_difference": 1.01, "mean_absolute_difference_as_percent_of_the_mean_size": 102.5, "mean_absolute_difference_in_changes_between_members_as_percent_of_their_mean_size": 10.2}, "ωB97M-V on a cluster against r²SCAN+rVV10": {"on_each_member's_sign": {"agree": 2, "disagree": 0}, "on_each_pair's_order": {"agree": 1, "disagree": 0}, "mean_difference": 0.025, "mean_absolute_difference_as_percent_of_the_mean_size": 16.8, "mean_absolute_difference_in_changes_between_members_as_percent_of_their_mean_size": 16.8}}}, {"quantity": "the adsorption energy, in eV", "methods_and_checks": [{"for": ["Si(100)-(2×1), with one H on each dimer atom"], "about": "Plane-wave PAW DFT on slabs in VASP 6.6.1, with no zero-point terms. A learned potential proposed the structures, r²SCAN+rVV10 converged them, and any other method is a single point on those. This sort of step hasn't been checked against measurements. Where 17 of our saddles' energies from the gas were set against experiments, mostly for small molecules on silicon and metals, r²SCAN+rVV10 was off by 0.38 eV on average (70% of their mean size), and too low in 16. On the same structures the error was 0.30 eV (55%) in rev-vdW-DF2, 0.28 eV (51%) in RPBE. These checks, and any counts of repeated searches, are from calculations in our DFT code, another code. On our DFT code's structures for 81 cases, VASP's barriers and energies differed from that code's by a mean 0.016 eV in r²SCAN+rVV10 (1.4% of their mean size), by 0.009 eV or less in HSE06-D3(BJ) and RPBE (under 1%), and by 0.031 eV in rev-vdW-DF2 (3%). In the 38 quickest of 64 cases that were repeated whole, r²SCAN+rVV10's values differed by a median 0.013 eV (1%). But three of those searches ended with another path or site, and had values up to fourfold, or 1.5 eV, apart. RPBE has no dispersion term, so can put a state that dispersion binds, as it does a large adsorbed molecule, far too high. The methods' agreement is therefore also counted without it. A value “on a cluster” is a hybrid's on the slab, corrected to the named method on a cluster that is cut from it, and so isn't independent of that hybrid's."}, {"for": ["hydroxylated α-Al₂O₃(0001), with 15.3 bridging OH per nm²"], "about": "Plane-wave PAW DFT on slabs in VASP 6.6.1, with no zero-point terms. A learned potential proposed the structures, r²SCAN+rVV10 converged them, and any other method is a single point on those. This sort of step missed our check against measurements. Against 4 measured apparent activation energies, of silanes with silica's OH and of water with Al–CH₃, with zero-point terms added, r²SCAN+rVV10 was off by 0.27 eV on average (31% of their mean size), and too low in 2. On the same structures the error was 0.26 eV (30%) in HSE06-D3(BJ), 0.28 eV (33%) in rev-vdW-DF2, 0.48 eV (56%) in RPBE. Of 5 differences over 0.3 eV between those cases, r²SCAN+rVV10 had the right sign in 3, and was off by 0.45 eV (55%) on average. One reference was measured in supercritical CO₂, and one is our slope through two measured rates. No barrier of a metal precursor, or on a nitride, was checked. As a rough test of energies, one molecule's ligand exchanges in r²SCAN+rVV10 released this share of a whole cycle's measured heat, which includes the film's condensation: 72% for Al₂O₃. These checks, and any counts of repeated searches, are from calculations in our DFT code, another code. On our DFT code's structures for 81 cases, VASP's barriers and energies differed from that code's by a mean 0.016 eV in r²SCAN+rVV10 (1.4% of their mean size), by 0.009 eV or less in HSE06-D3(BJ) and RPBE (under 1%), and by 0.031 eV in rev-vdW-DF2 (3%). In the 38 quickest of 64 cases that were repeated whole, r²SCAN+rVV10's values differed by a median 0.013 eV (1%). But three of those searches ended with another path or site, and had values up to fourfold, or 1.5 eV, apart. RPBE has no dispersion term, so can put a state that dispersion binds, as it does a large adsorbed molecule, far too high. The methods' agreement is therefore also counted without it."}, {"for": ["β-Si₃N₄(0001) with 6.0 NH₂ and 6.0 NH per nm²"], "about": "Plane-wave PAW DFT on slabs in VASP 6.6.1, with no zero-point terms. A learned potential proposed the structures, r²SCAN+rVV10 converged them, and any other method is a single point on those. This sort of step missed our check against measurements. Against 4 measured apparent activation energies, of silanes with silica's OH and of water with Al–CH₃, with zero-point terms added, r²SCAN+rVV10 was off by 0.27 eV on average (31% of their mean size), and too low in 2. On the same structures the error was 0.26 eV (30%) in HSE06-D3(BJ), 0.28 eV (33%) in rev-vdW-DF2, 0.48 eV (56%) in RPBE. Of 5 differences over 0.3 eV between those cases, r²SCAN+rVV10 had the right sign in 3, and was off by 0.45 eV (55%) on average. One reference was measured in supercritical CO₂, and one is our slope through two measured rates. No barrier of a metal precursor, or on a nitride, was checked. As a rough test of energies, one molecule's ligand exchanges in r²SCAN+rVV10 released this share of a whole cycle's measured heat, which includes the film's condensation: 72% for Al₂O₃. These checks, and any counts of repeated searches, are from calculations in our DFT code, another code. On our DFT code's structures for 81 cases, VASP's barriers and energies differed from that code's by a mean 0.016 eV in r²SCAN+rVV10 (1.4% of their mean size), by 0.009 eV or less in HSE06-D3(BJ) and RPBE (under 1%), and by 0.031 eV in rev-vdW-DF2 (3%). In the 38 quickest of 64 cases that were repeated whole, r²SCAN+rVV10's values differed by a median 0.013 eV (1%). But three of those searches ended with another path or site, and had values up to fourfold, or 1.5 eV, apart. RPBE has no dispersion term, so can put a state that dispersion binds, as it does a large adsorbed molecule, far too high. The methods' agreement is therefore also counted without it. A value “on a cluster” is a hybrid's on the slab, corrected to the named method on a cluster that is cut from it, and so isn't independent of that hybrid's."}], "members": [{"member": "Si(100)-(2×1), with one H on each dimer atom", "r²SCAN+rVV10": -0.32, "CCSD(T) on a cluster": -0.45, "HSE06-D3(BJ)": -0.49, "rev-vdW-DF2": -0.36, "RPBE": 0.22, "ωB97M-V on a cluster": -0.45}, {"member": "hydroxylated α-Al₂O₃(0001), with 15.3 bridging OH per nm²", "note": "In its adsorbed state a bond of the surface's own has already changed.", "r²SCAN+rVV10": -1.59, "HSE06-D3(BJ)": -1.85, "rev-vdW-DF2": -1.56, "RPBE": -0.37}, {"member": "β-Si₃N₄(0001) with 6.0 NH₂ and 6.0 NH per nm²", "note": "Its own record lists a doubt.", "r²SCAN+rVV10": -1.79, "HSE06-D3(BJ)": -2.03, "rev-vdW-DF2": -1.69, "RPBE": -0.53, "ωB97M-V on a cluster": -1.94}], "agreement": {"margin": 0.03, "all methods but CCSD(T) on a cluster and RPBE and ωB97M-V on a cluster": {"on_each_member's_sign": {"agree": 3, "disagree": 0}, "on_each_pair's_order": {"agree": 3, "disagree": 0}}, "all methods": {"on_each_member's_sign": {"agree": 2, "disagree": 1}, "on_each_pair's_order": {"agree": 3, "disagree": 0}}, "HSE06-D3(BJ) against r²SCAN+rVV10": {"on_each_member's_sign": {"agree": 3, "disagree": 0}, "on_each_pair's_order": {"agree": 3, "disagree": 0}, "mean_difference": -0.223, "mean_absolute_difference_as_percent_of_the_mean_size": 18.1, "mean_absolute_difference_in_changes_between_members_as_percent_of_their_mean_size": 6.1}, "rev-vdW-DF2 against r²SCAN+rVV10": {"on_each_member's_sign": {"agree": 3, "disagree": 0}, "on_each_pair's_order": {"agree": 3, "disagree": 0}, "mean_difference": 0.03, "mean_absolute_difference_as_percent_of_the_mean_size": 4.6, "mean_absolute_difference_in_changes_between_members_as_percent_of_their_mean_size": 9.5}, "RPBE against r²SCAN+rVV10": {"on_each_member's_sign": {"agree": 2, "disagree": 1}, "on_each_pair's_order": {"agree": 3, "disagree": 0}, "mean_difference": 1.01, "mean_absolute_difference_as_percent_of_the_mean_size": 81.6, "mean_absolute_difference_in_changes_between_members_as_percent_of_their_mean_size": 49.0}, "ωB97M-V on a cluster against r²SCAN+rVV10": {"on_each_member's_sign": {"agree": 2, "disagree": 0}, "on_each_pair's_order": {"agree": 1, "disagree": 0}, "mean_difference": -0.14, "mean_absolute_difference_as_percent_of_the_mean_size": 13.3, "mean_absolute_difference_in_changes_between_members_as_percent_of_their_mean_size": 1.4}}}, {"quantity": "the reaction energy, in eV", "methods_and_checks": [{"for": ["Si(100)-(2×1), with one H on each dimer atom"], "about": "Plane-wave PAW DFT on slabs in VASP 6.6.1, with no zero-point terms. A learned potential proposed the structures, r²SCAN+rVV10 converged them, and any other method is a single point on those. This sort of step hasn't been checked against measurements. Where 17 of our saddles' energies from the gas were set against experiments, mostly for small molecules on silicon and metals, r²SCAN+rVV10 was off by 0.38 eV on average (70% of their mean size), and too low in 16. On the same structures the error was 0.30 eV (55%) in rev-vdW-DF2, 0.28 eV (51%) in RPBE. These checks, and any counts of repeated searches, are from calculations in our DFT code, another code. On our DFT code's structures for 81 cases, VASP's barriers and energies differed from that code's by a mean 0.016 eV in r²SCAN+rVV10 (1.4% of their mean size), by 0.009 eV or less in HSE06-D3(BJ) and RPBE (under 1%), and by 0.031 eV in rev-vdW-DF2 (3%). In the 38 quickest of 64 cases that were repeated whole, r²SCAN+rVV10's values differed by a median 0.013 eV (1%). But three of those searches ended with another path or site, and had values up to fourfold, or 1.5 eV, apart. RPBE has no dispersion term, so can put a state that dispersion binds, as it does a large adsorbed molecule, far too high. The methods' agreement is therefore also counted without it. A value “on a cluster” is a hybrid's on the slab, corrected to the named method on a cluster that is cut from it, and so isn't independent of that hybrid's."}, {"for": ["hydroxylated monoclinic HfO₂(-111), with 2.3 terminal OH and 2.3 bridging OH per nm²", "hydroxylated α-Al₂O₃(0001), with 15.3 bridging OH per nm²"], "about": "Plane-wave PAW DFT on slabs in VASP 6.6.1, with no zero-point terms. A learned potential proposed the structures, r²SCAN+rVV10 converged them, and any other method is a single point on those. This sort of step missed our check against measurements. Against 4 measured apparent activation energies, of silanes with silica's OH and of water with Al–CH₃, with zero-point terms added, r²SCAN+rVV10 was off by 0.27 eV on average (31% of their mean size), and too low in 2. On the same structures the error was 0.26 eV (30%) in HSE06-D3(BJ), 0.28 eV (33%) in rev-vdW-DF2, 0.48 eV (56%) in RPBE. Of 5 differences over 0.3 eV between those cases, r²SCAN+rVV10 had the right sign in 3, and was off by 0.45 eV (55%) on average. One reference was measured in supercritical CO₂, and one is our slope through two measured rates. No barrier of a metal precursor, or on a nitride, was checked. As a rough test of energies, one molecule's ligand exchanges in r²SCAN+rVV10 released this share of a whole cycle's measured heat, which includes the film's condensation: 72% for Al₂O₃. These checks, and any counts of repeated searches, are from calculations in our DFT code, another code. On our DFT code's structures for 81 cases, VASP's barriers and energies differed from that code's by a mean 0.016 eV in r²SCAN+rVV10 (1.4% of their mean size), by 0.009 eV or less in HSE06-D3(BJ) and RPBE (under 1%), and by 0.031 eV in rev-vdW-DF2 (3%). In the 38 quickest of 64 cases that were repeated whole, r²SCAN+rVV10's values differed by a median 0.013 eV (1%). But three of those searches ended with another path or site, and had values up to fourfold, or 1.5 eV, apart. RPBE has no dispersion term, so can put a state that dispersion binds, as it does a large adsorbed molecule, far too high. The methods' agreement is therefore also counted without it."}, {"for": ["β-Si₃N₄(0001) with 6.0 NH₂ and 6.0 NH per nm²"], "about": "Plane-wave PAW DFT on slabs in VASP 6.6.1, with no zero-point terms. A learned potential proposed the structures, r²SCAN+rVV10 converged them, and any other method is a single point on those. This sort of step missed our check against measurements. Against 4 measured apparent activation energies, of silanes with silica's OH and of water with Al–CH₃, with zero-point terms added, r²SCAN+rVV10 was off by 0.27 eV on average (31% of their mean size), and too low in 2. On the same structures the error was 0.26 eV (30%) in HSE06-D3(BJ), 0.28 eV (33%) in rev-vdW-DF2, 0.48 eV (56%) in RPBE. Of 5 differences over 0.3 eV between those cases, r²SCAN+rVV10 had the right sign in 3, and was off by 0.45 eV (55%) on average. One reference was measured in supercritical CO₂, and one is our slope through two measured rates. No barrier of a metal precursor, or on a nitride, was checked. As a rough test of energies, one molecule's ligand exchanges in r²SCAN+rVV10 released this share of a whole cycle's measured heat, which includes the film's condensation: 72% for Al₂O₃. These checks, and any counts of repeated searches, are from calculations in our DFT code, another code. On our DFT code's structures for 81 cases, VASP's barriers and energies differed from that code's by a mean 0.016 eV in r²SCAN+rVV10 (1.4% of their mean size), by 0.009 eV or less in HSE06-D3(BJ) and RPBE (under 1%), and by 0.031 eV in rev-vdW-DF2 (3%). In the 38 quickest of 64 cases that were repeated whole, r²SCAN+rVV10's values differed by a median 0.013 eV (1%). But three of those searches ended with another path or site, and had values up to fourfold, or 1.5 eV, apart. RPBE has no dispersion term, so can put a state that dispersion binds, as it does a large adsorbed molecule, far too high. The methods' agreement is therefore also counted without it. A value “on a cluster” is a hybrid's on the slab, corrected to the named method on a cluster that is cut from it, and so isn't independent of that hybrid's."}], "members": [{"member": "Si(100)-(2×1), with one H on each dimer atom", "r²SCAN+rVV10": 0.37, "CCSD(T) on a cluster": 0.24, "HSE06-D3(BJ)": 0.2, "rev-vdW-DF2": 0.3, "RPBE": 0.74, "ωB97M-V on a cluster": 0.29}, {"member": "hydroxylated monoclinic HfO₂(-111), with 2.3 terminal OH and 2.3 bridging OH per nm²", "note": "Its own record lists a doubt. Its largest rise ends at a product far above its lowest.", "r²SCAN+rVV10": -2.5, "HSE06-D3(BJ)": -2.74, "rev-vdW-DF2": -2.23, "RPBE": -1.21}, {"member": "hydroxylated α-Al₂O₃(0001), with 15.3 bridging OH per nm²", "r²SCAN+rVV10": -0.87, "HSE06-D3(BJ)": -0.99, "rev-vdW-DF2": -0.86, "RPBE": -0.24}, {"member": "β-Si₃N₄(0001) with 6.0 NH₂ and 6.0 NH per nm²", "note": "Its own record lists a doubt.", "r²SCAN+rVV10": -0.95, "HSE06-D3(BJ)": -1.09, "rev-vdW-DF2": -0.93, "RPBE": -0.42, "ωB97M-V on a cluster": -1.08}], "agreement": {"margin": 0.03, "all methods but CCSD(T) on a cluster and RPBE and ωB97M-V on a cluster": {"on_each_member's_sign": {"agree": 4, "disagree": 0}, "on_each_pair's_order": {"agree": 6, "disagree": 0}}, "all methods": {"on_each_member's_sign": {"agree": 4, "disagree": 0}, "on_each_pair's_order": {"agree": 6, "disagree": 0}}, "HSE06-D3(BJ) against r²SCAN+rVV10": {"on_each_member's_sign": {"agree": 4, "disagree": 0}, "on_each_pair's_order": {"agree": 6, "disagree": 0}, "mean_difference": -0.168, "mean_absolute_difference_as_percent_of_the_mean_size": 14.3, "mean_absolute_difference_in_changes_between_members_as_percent_of_their_mean_size": 4.5}, "rev-vdW-DF2 against r²SCAN+rVV10": {"on_each_member's_sign": {"agree": 4, "disagree": 0}, "on_each_pair's_order": {"agree": 6, "disagree": 0}, "mean_difference": 0.0575, "mean_absolute_difference_as_percent_of_the_mean_size": 7.9, "mean_absolute_difference_in_changes_between_members_as_percent_of_their_mean_size": 11.9}, "RPBE against r²SCAN+rVV10": {"on_each_member's_sign": {"agree": 4, "disagree": 0}, "on_each_pair's_order": {"agree": 6, "disagree": 0}, "mean_difference": 0.705, "mean_absolute_difference_as_percent_of_the_mean_size": 60.1, "mean_absolute_difference_in_changes_between_members_as_percent_of_their_mean_size": 32.9}, "ωB97M-V on a cluster against r²SCAN+rVV10": {"on_each_member's_sign": {"agree": 2, "disagree": 0}, "on_each_pair's_order": {"agree": 1, "disagree": 0}, "mean_difference": -0.105, "mean_absolute_difference_as_percent_of_the_mean_size": 15.9, "mean_absolute_difference_in_changes_between_members_as_percent_of_their_mean_size": 3.8}}}]}